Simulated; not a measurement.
{"fragment": "Zn(C2H5)(acac)", "formula": "ZnC7H12O2", "abbreviations": {"acac": "acetylacetonate, C5H7O2"}, "face": "Ir(111)", "about": "Part of a network of reactions for the thermal atomic layer deposition of Ir on itself. The slab was cut from the crystal at rev-vdW-DF2's lattice (a = 3.859 Å), and is 11.1 Å thick, with its lowest 67% of atoms held. In rev-vdW-DF2's tests of this slab with Cl, CO and an adatom, a finer k-mesh than the energies' moved an energy of adsorption by up to 0.02 eV (1.0%), a wider cell (where the site was the same) by 0.05 eV (2.3%), and more held layers by 0.06 eV (2.9%), where the percentages are of those energies' mean size.", "method": "Plane-wave PAW DFT. rev-vdW-DF2 made the structures and vibrations, from starts that learned potentials proposed, and r²SCAN+rVV10, optB88-vdW and RPBE are single points on those structures. optB88-vdW is close kin to rev-vdW-DF2, so their agreement shows little, and RPBE has no dispersion, so it binds large fragments too weakly. A star marks what is adsorbed. Each fragment is alone in its cell on a clean face, where a film that grows is crowded and rough. Energies are electronic, with no zero-point energy unless they say so. The slab is Ir150, with its lowest 100 atoms held, in a cell of 1.61 nm² by 30 Å, with a dipole correction. Its k-mesh is 2×2 shifted for structures and 3×3 shifted for energies, which are extrapolated from a Gaussian smearing of 0.2 eV. Each energy had a search for lower electronic states. rev-vdW-DF2's also tested for a magnet, and the other methods have spin only where it found one. Free molecules and solids were relaxed in rev-vdW-DF2 too, in cells and meshes of their own, and each method has one cutoff for them and the slab. Atoms count as bonded within 1.22 times the sum of their covalent radii plus 0.1 Å, and hollows of different stacking aren't told apart. Wavenumbers are with the slab held still, so by the reduced mass the stretch of a bond to one of its atoms is too low, by up to about half where that atom is much the lighter.", "search": "The learned potential PET-MAD relaxed 112 starts, which were made by docking it at random sites. It then tried 96 changes to the lowest. Another learned potential relaxed 144 more starts. DFT relaxed 4 of the proposed structures.", "known_errors": ["Against 9 binding energies of H, O and small molecules on Ru, Rh and Ir, derived from measurements, the mean absolute error was 0.33 eV (29% of the mean size) in rev-vdW-DF2, 0.49 (43%) in r²SCAN+rVV10, 0.33 (29%) in optB88-vdW and 0.29 (25%) in RPBE. In rev-vdW-DF2, all of them were too strong. RPBE's error is mostly that of NH₃ and two alkanes, which it binds too weakly or not at all. In rev-vdW-DF2, 7 differences between them of over 0.2 eV (0.61 on average) were 25% off, and 100% had the right sign. So rev-vdW-DF2 missed our pass mark (0.2 eV and 25%, with differences under 50% off and 85% right in sign). Trends between faces are barely tested. No measured case had a halogen, a precursor or a large ligand, or was on Mo or a compound.", "In all 26 whole reactions that were checked against tabulated enthalpies (of metal halides, carbonyls and RuO₄), all four methods put the way from the gaseous precursor to the film too far uphill, by a mean 1.6 to 1.9 eV a molecule (47% to 57% of the mean size). Their spread doesn't show this error, and how it's shared among the steps is unknown.", "A random 75 early fragments were searched again, about three times as hard and from another seed. In rev-vdW-DF2 that found a state over 0.1 eV lower (3% of a mean formation energy) in 6 of them, by at most 0.8 eV. The larger ones among them had had about 50 to 65 starts on PET-MAD, where later ones have 112."], "first_starts_that_became_something_else_on_PET-MAD": {"Zn(acac)* + C2H5*": 5, "Zn(C2H5)* + acac*": 3, "Zn(CH3C(O)CC(CH3)O)(C2H5)* + H*": 1}, "adsorption_energy_eV": {"reaction": "Zn(C2H5)(acac)(g) → Zn(C2H5)(acac)*", "rev-vdW-DF2": -2.56, "r²SCAN+rVV10": -3.3, "optB88-vdW": -2.51, "RPBE": -0.04, "range": "3.26 eV, 155% of their mean size (0.79 eV without RPBE)", "signs": "agree"}, "formation_energy_eV": {"reaction": "Zn(solid) + 7 CH4(g) + 2 H2O(g) → Zn(C2H5)(acac)* + 10 H2(g)", "rev-vdW-DF2": 4.4, "r²SCAN+rVV10": 4.58, "optB88-vdW": 4.27, "RPBE": 7.75, "range": "3.48 eV, 66% of their mean size (0.31 eV without RPBE)", "signs": "agree"}, "desorption": {"about": "Whole, by detailed balance with an ideal gas, assuming that every collision sticks with no barrier, on 15 sites a nm². It may react sooner. The adsorbate's atoms vibrate harmonically on a rigid slab, with imaginary modes and those under 50 cm⁻¹ raised to that, which understates the entropy of what is loosely bound.", "°C": [200, 300, 400], "rev-vdW-DF2_zero_point_change_on_adsorbing_eV": -0.02, "free_energy_of_adsorption_at_10_Pa_eV": {"rev-vdW-DF2": [-0.96, -0.62, -0.28], "r²SCAN+rVV10": [-1.69, -1.35, -1.01], "optB88-vdW": [-0.91, -0.57, -0.23]}, "log10_rate_constant_per_s": {"rev-vdW-DF2": [-6.4, -1.7, 1.6], "r²SCAN+rVV10": [-14.2, -8.2, -3.9], "optB88-vdW": [-5.9, -1.3, 2.0], "range": [8.3, 6.9, 5.9]}, "unbound_at_this_structure_or_too_weakly_bound_for_a_rate_in": ["RPBE"]}, "in_rev-vdW-DF2": {"bonded": "Zn to 3 Ir; C to 1 Ir (×3); O to 1 Ir", "bonds_to_the_slab_Å": {"Zn1–Ir(s)": [2.5, 2.66, 2.67], "C2–Ir(s)": [2.19], "C13–Ir(s)": [2.19], "O14–Ir(s)": [2.1], "C15–Ir(s)": [2.19]}, "own_bonds_Å": {"Zn1–C2": 2.37, "C2–C5": 1.52, "C9–C13": 1.52, "Zn1–O14": 2.11, "C13–O14": 1.41, "C13–C15": 1.52, "C15–C17": 1.47, "C17–C18": 1.5, "Zn1–O22": 1.96, "C17–O22": 1.27}, "bader_charge_e": 0.03, "bader_charges_e": {"Zn1": 0.97, "C2": -0.18, "C5": 0.03, "C9": 0.03, "C13": 0.42, "O14": -1.0, "C15": -0.12, "C17": 0.81, "C18": 0.01, "O22": -1.13}, "work_function_eV": {"clean": 5.75, "with_it": 4.78}, "d_band_centre_of_the_bonded_atoms_when_clean_eV": -2.13, "largest_move_of_a_slab_atom_Å": 0.26, "wavenumbers_cm-1": "57 68 76 90 99 107 125 146 174 177 185 200 236 243 252 257 284 317 369 384 417 454 538 547 617 636 664 793 852 884 927 945 960 975 1001 1002 1006 1071 1132 1163 1176 1178 1323 1337 1340 1355 1393 1410 1412 1415 1421 1422 1434 1488 2652 2890 2903 2914 2932 2946 2946 2979 2995 2997 3032 3047", "poses_and_their_eV_above_it_on_the_structures_mesh": [["Zn to 3 Ir; C to 1 Ir (×3); O to 1 Ir", 0.0], ["Zn to 3 Ir; C to 1 Ir (×2)", 0.04], ["Zn to 3 Ir; C to 1 Ir (×2); O to 1 Ir", 0.28]], "structure_Å": "Zn1 0.00 0.00 2.08; C2 0.32 2.33 2.40; H3 0.78 1.52 3.06; H4 1.15 3.05 2.43; C5 -0.92 2.89 3.09; H6 -1.21 3.85 2.63; H7 -1.79 2.22 3.02; H8 -0.71 3.07 4.16; C9 3.13 -2.57 3.19; H10 2.72 -2.27 4.17; H11 3.34 -3.65 3.21; H12 4.08 -2.04 3.03; C13 2.13 -2.23 2.10; O14 1.94 -0.84 2.05; C15 0.82 -3.00 2.17; H16 1.02 -4.07 2.35; C17 -0.29 -2.58 3.02; C18 -1.15 -3.66 3.62; H19 -0.74 -3.92 4.62; H20 -1.14 -4.57 3.01; H21 -2.18 -3.30 3.76; O22 -0.58 -1.39 3.34; Ir(s) 0.15 1.94 0.25; Ir(s) 1.60 -0.46 0.00; Ir(s) -1.29 -0.49 -0.01; Ir(s) 2.88 -2.82 0.13; Ir(s) 0.12 -2.88 0.10"}, "run_times": ["a search for a fragment's poses with the learned potential PET-MAD (172 atoms): 1,428 s on 16 vCPUs (AMD EPYC).", "relaxations with a learned potential, and not DFT (172 atoms): 46 s on one shared H100.", "rev-vdW-DF2 relaxation of a slab, 5 runs (150 to 172 atoms): 177 to 779 s each on 16 vCPUs (AMD EPYC).", "a run of the DFT code that needed more memory, 3 runs (150 to 172 atoms): 260 to 596 s each on 16 vCPUs (AMD EPYC).", "rev-vdW-DF2 single point on a slab, with a search for lower electronic states, 3 runs (150 to 172 atoms): 962 to 1,817 s each on 32 vCPUs (AMD EPYC, Intel Xeon).", "r²SCAN+rVV10 single point on a slab, with a search for lower electronic states, 2 runs (150 to 172 atoms): 475 to 657 s each on 16 vCPUs (AMD EPYC).", "optB88-vdW single point on a slab, with a search for lower electronic states, 2 runs (150 to 172 atoms): 189 to 223 s each on 16 vCPUs (AMD EPYC).", "RPBE single point on a slab, with a search for lower electronic states, 2 runs (150 to 172 atoms): 123 to 327 s each on 16 vCPUs (AMD EPYC, Intel Xeon).", "rev-vdW-DF2 single point on a slab, with a search for lower electronic states (150 atoms): 111 s on 16 vCPUs (AMD EPYC).", "rev-vdW-DF2 force constants of an adsorbate by finite differences in the DFT code, 4 runs (172 atoms): 1,455 to 3,721 s each on 16 vCPUs (AMD EPYC, Intel Xeon)."]}